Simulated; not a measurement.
{"formula": "PaCl4", "space_group": "I4_1/amd", "property": "orbital make-up of the electronic states", "method": {"name": "r²SCAN+rVV10, with Löwdin's projections of the states", "program": "our DFT code", "known_error": "In our tests on 61 crystals, our DFT code and VASP agreed within 0.05 eV on a centre and 1 point on a share nine times in ten, but another choice of orbitals often changes a share by 10 to 60% of itself, and typically moves a centre by 0.1 eV, or by 0.3 for an early metal's d and 0.7 for a metal's p."}, "notes": ["Our DFT code projects the states on free atoms' orbitals, made orthogonal by Löwdin's method, and our own script averages over energy, so counts and shares are approximate.", "A shell's centre is the mean energy of the middle 80% of its filled states, over all its element's atoms, and its marks are the means around their 10% and 90% points. Its count includes its share of the bonds, so a formally empty shell has one too.", "Energies are from the valence-band top, and states are counted down to −12 eV, or −17 for Pa 6d and Cl 3p. A shell may have gaps between its marks, so its centre is a mean and needn't be a level. Weight in a distant band can pull a mark far out, and the centre too.", "In reality the 5f states of Pa are much changed by spin–orbit coupling and by correlation, which are left out, so their figures are only a rough guide.", "The shares of the highest filled and the lowest empty state are means over any states that are degenerate with them. Those within 0.3 eV can differ, since a flatter band nearby can outweigh that state.", "The rest of the states lies in shells that aren't named, such as most elements' outer s, or in no orbital, as between the atoms. Most metals' empty p shells aren't projected on, so their neighbours' counts and shares take in part of that weight.", "The d shell of Pa is wide enough to take in part of the neighbours' states, so its weight in the filled states can be too high.", "The remaining notes are on the crystal's structure and ground state.", "Few compounds of Pa have been made, so a missing competing phase is likelier than usual.", "A partly filled 5f shell has several states in r²SCAN, and a calculation can end in one that is up to 0.1 eV per atom above the lowest, with another gap and another ranking of the magnetic orders.", "r²SCAN puts the filled 5f levels of protactinium too high and the empty ones too low, so the real gap may be much wider than r²SCAN's, as it was by 1.5 to 2 eV in our tests of three dioxides.", "With spin–orbit coupling a gap in r²SCAN+rVV10 is usually too narrow, so it needn't be nearer the real one than the gap without.", "r²SCAN+rVV10 can choose the wrong magnetic order, or give one to a crystal that really has none."], "caution": "The crystal's structure or ground state is in some doubt; see the notes after the results.", "structure": {"origin_choice": 2, "cell": {"a": 8.384, "c": 7.481}, "sites": [["Pa", "4a", 0, 0.75, 0.125], ["Cl", "16h", 0, 0.0619, 0.2009]], "relaxed_in": "r²SCAN+rVV10", "starting_structure": "a measured one from the Crystallography Open Database"}, "values": {"filled_shells": {"Pa 6d": {"electrons_per_atom": 2.1, "centre_eV": null, "lower_mark_eV": null, "upper_mark_eV": -3.7}, "Pa 5f": {"electrons_per_atom": 1.7, "centre_eV": -1.52, "lower_mark_eV": -4.4, "upper_mark_eV": 0.0}, "Cl 3p": {"electrons_per_atom": 5.2, "centre_eV": -3.94, "lower_mark_eV": -5.4, "upper_mark_eV": -2.8}}, "shares_within_0.3_eV_of_the_valence_band_top_percent": {"Pa 5f": 96, "Cl 3p": 3, "the rest": 1}, "shares_within_0.3_eV_of_the_conduction_band_bottom_percent": {"Pa 5f": 92, "Cl 3p": 4, "Pa 6d": 2, "the rest": 1}, "shares_of_the_highest_filled_state_percent": {"Pa 5f": 95, "Cl 3p": 4, "the rest": 1}, "shares_of_the_lowest_empty_state_percent": {"Pa 5f": 95, "Cl 3p": 2, "Pa 6d": 1, "the rest": 2}}, "ground_state": {"method": "r²SCAN+rVV10", "program": "our DFT code", "energy_above_hull_meV_per_atom": 0, "magnetic_order": "antiferromagnetic"}, "notes_on_the_results": {"notes": ["Part of Pa 6d lies far down, among the s bands, which pull its lower mark down to −16.1 eV, and can pull its centre too, which comes out at −6.85 eV, so neither is given as a value.", "The remaining notes are on the crystal's structure and ground state.", "The ground state's moments on protactinium are the spins alone, without the orbital moments that spin–orbit coupling brings. The real moments on protactinium, and their order, may be quite different, or they may vanish."]}, "run_times": {"this_property": ["Our DFT code, r²SCAN+rVV10 single point with density of states (10 atoms, 6×6×6 k-mesh, 10×10×10 k-mesh for the density of states, spin-polarised): 55 s on 16 vCPUs (AMD EPYC)."]}}